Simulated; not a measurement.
{"formula": "KVS2", "space_group": "C2/c", "property": "refractive index and optical absorption", "method": {"name": "r²SCAN+rVV10 by independent particles, moved to HSE06's gap, without excitons, local fields, phonons or spin–orbit coupling", "program": "dft", "known_error": "We have no test on magnets, and in our tests on 54 other crystals with direct gaps over 1.2 eV, it missed the refractive index measured below the gap by 3% on average."}, "notes": ["HSE06 can open a false gap in a magnetic chalcogenide, pnictide or intermetallic compound of V, Cr, Fe, Co or Ni that is really a metal, or make a real gap far too wide: in one of our tests three times the measured one.", "The onsets share the error of HSE06's gap. In our tests on 44 magnetic insulators of 3d metals, HSE06 missed the measured gap, mostly an edge of absorption, by 0.7 eV on average, and was usually too wide.", "The remaining notes are on the crystal's structure and ground state.", "Without a U, the gap in r²SCAN+rVV10 of a compound with moments on an open d shell can be several times too narrow.", "r²SCAN+rVV10 can choose the wrong magnetic order, or give one to a crystal that really has none."], "caution": "Some of these results are doubtful; see the notes after them.", "structure": {"cell": {"a": 12.747, "b": 5.666, "c": 12.885, "beta": 119.28}, "sites": [["K", "8f", 0.1845, 0.113, 0.1045], ["V", "4e", 0, 0.3647, 0.25], ["V", "4e", 0, 0.8798, 0.25], ["S", "8f", 0.036, 0.372, 0.6381], ["S", "8f", 0.1583, 0.1175, 0.3532]], "relaxed_in": "r²SCAN+rVV10", "starting_structure": "a calculated one, made by putting other elements into a structure from the Materials Project or the Crystallography Open Database and relaxing it with the learned potential PET-OMat"}, "values": {"refractive_index_at_long_wavelengths": 2.34, "electronic_permittivity": 5.6, "refractive_index_at_589_nm": 3.07, "refractive_index_at_589_nm_by_polarisation": {"at 29° from c": 2.33, "at 61° from c": 2.62, "at 29° from b": 4.06}, "birefringence_at_long_wavelengths": 0.822, "birefringence_at_589_nm": 1.731, "abbe_number": null, "onset_of_direct_absorption_at_1_per_μm_eV": 1.96, "onset_above_band_gap_eV": 0.01, "onset_of_direct_absorption_at_10_per_μm_eV": 2.01, "direct_absorption_at_589_nm_per_μm": 23, "efficiency_of_an_ideal_solar_cell_0.5_μm_thick_by_direct_absorption_percent": 23.3}, "ground_state": {"method": "r²SCAN+rVV10", "program": "dft", "energy_above_hull_meV_per_atom": 91, "magnetic_order": "antiferromagnetic"}, "notes_on_the_results": {"notes": ["Every transition is moved up by 1.33 eV, which makes the least direct gap 1.96 eV, as in HSE06. That is also its band gap, to within 0.02 eV.", "The transition across r²SCAN+rVV10's least direct gap is forbidden or nearly so: its Kane energy 2|p|²/m is under 0.01 eV. The first transition at that point whose mean Kane energy is 1 eV or more lies 2.71 eV higher. But absorption is strong just above that gap, so the transition across the least direct gap doesn't describe the edge.", "Some polarisation reaches 1 per μm at 1.96 eV, and at 2.09 eV all of them do, a spread of 0.13 eV. The first polarisation lies at 15° from b and the last along c, 89° apart.", "Up to 9 eV, the mean ε₂, smoothed by 0.1 eV, has peaks of 6.8 at 2.1 eV, 4.9 at 3.1 eV, 4.9 at 5.5 eV and 5.5 at 6.8 eV.", "Light of 589 nm lies above the direct gap, so the index there is the real part of a complex one, which we haven't tested and which can change fast with the wavelength. The mean index doesn't rise from 656 nm to 486, where it is 2.92 and 2.13, so it has no Abbe number.", "The mean indices, the absorption, its onsets and the efficiency are from n and k averaged over the three principal polarisations, whose permittivities are the eigenvalues of the complex tensor. The electronic permittivity is the mean of those eigenvalues in the static limit, and so needn't be the mean index squared. At 589 nm the three polarisations have indices of 2.31, 2.72 and 4.19, and coefficients 4πk/λ of 1.5, 11 and 58 per μm. The principal polarisations aren't all linear here, so their indices differ from those of linear ones, which give the birefringence. The onsets that are given for single polarisations are for linear ones, which needn't be these. Where the polarisations differ much, a real film or powder can be far from their mean, depending on its grains' size and orientation.", "Sunlight (AM1.5G) offers 15.7 mA/cm² above the band gap of 1.95 eV, of which a film 500 nm thick on a mirror, with no reflection at its front, absorbs 15.4. With only the radiative loss of a perfect absorber with that gap, a film's efficiency would be 23.3%. That is as uncertain as the absorption near the edge.", "The shift exceeds the gap that it corrects, so the strength of the absorption near the edge is uncertain. Where that absorption is strong, the index is uncertain too, even at long wavelengths. In a magnet one shift for all transitions is crude, and those within an ion's own shell, which colour many such crystals, are missing.", "The remaining notes are on the crystal's structure and ground state.", "The crystal's relaxation began in space group Fddd with 16 atoms in the primitive cell, and didn't keep that symmetry.", "Another structure of this formula, one built by analogy with a form of KCrS₂, in space group R-3m, lies 56 meV per atom below the crystal."]}, "run_times": {"this_property": ["HSE06 single point with band energies (32 atoms, 12 k-points, bands at 6 k-points, spin-polarised): 95 s on 32 vCPUs (Intel Xeon).", "r²SCAN+rVV10 single point with independent-particle optics (32 atoms, 60 k-points, 30-point k-mesh for the optics, 323 bands, k·p interpolation between the k-points, spin-polarised): 12 min on 16 vCPUs (Intel Xeon).", "r²SCAN+rVV10 single point with independent-particle optics (32 atoms, 60 k-points, 1 k-point for the optics, 88 empty bands, spin-polarised): 4.2 min on 16 vCPUs (Intel Xeon).", "Together these used 5.1 vCPU-hours."]}}